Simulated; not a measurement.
{"what": "Modifying a surface, as before an etch: NH₂ replaced by Br, on AlN(0001), with NH₂ on three in four of the top Al atoms and NH₃ on the rest", "coverage": "9 exchanges in the cell, which is 9.0 per nm², or 3/4 for each (1×1) cell of the unreconstructed face", "series": "The coverage changes, through 1, 3, 6 and 9 in the cell.", "method": "Plane-wave PAW DFT in our DFT code, with a smooth cutoff centred on 570 eV, a Γ-centred 2×2 mesh, a dipole correction, and Gaussian smearing of 0.02 eV, extrapolated to zero. Slabs and gases were relaxed in r²SCAN+rVV10. RPBE, rev-vdW-DF2 and HSE06 are single points on the r²SCAN+rVV10 structures and lattice, and of those only rev-vdW-DF2 has dispersion. The cell keeps the untreated lattice, so a modified layer can be strained. Energies have no zero-point, thermal or spin–orbit terms, and none is a barrier. Each slab's energy had a search for lower electronic states, spin-polarised ones included (a lighter one in HSE06). Each gas is the lowest of a few shapes, in each functional's own lowest spin, which needn't be the measured ground state.", "starting_surface": "Al₄₈H₃₆N₆₀, over 100.1 Å². The slab was cut from the bulk crystal, with 4 bilayers, and H on three in four of the back's N atoms, which fills its bands. The lowest 2 bilayers and those H are held. The best arrangements from annealing with the learned potential PET-MAD-S were at most 0.01 eV lower in DFT. The slab is undoped, so the field of the crystal's spontaneous polarisation isn't screened by carriers. Its lowest empty level lies at its back, which narrows its gap and can take an adsorbate's electron.", "search": "Basin hopping with short anneals, on the learned potentials PET-MAD-XS and PET-MAD-S (1.6), which have no spin, tried 19,799 structures, with the added atoms on the surface, in its bonds and beneath it. From the lowest, 400 more were tried on another learned potential. The lowest structures on like materials, at a neighbouring coverage (after a further search) and with other added elements were also tried here, first on a learned potential. The structure shown was missed by this coverage's own search, and found by a further search from a neighbouring coverage's lowest. The surface's own atoms could move, but none was added or lost beyond the exchange, which fixes only the net composition. A structure didn't count if a molecule had come off (but for a hydride that hydrogen bonds hold), if two like added atoms had bonded, if one lay among the held atoms, or if it stood over 6 Å above the starting top. DFT calculated 21 of them and relaxed 20, with PET-MAD-S choosing the optimiser's steps. The lowest in this cell needn't be the real surface's form, nor one that it can reach.", "known_errors": "This surface's values haven't been checked against measurements. On elemental metals, r²SCAN+rVV10 overbound 14 measured adatoms by a mean 12% of their bonds (0.41 eV), and RPBE erred by 5%. Against nine measured enthalpies of reactions among main-group gases, the bare electronic energies were off by a mean 2% (0.16 eV) in r²SCAN+rVV10, 8% in RPBE, 5% in rev-vdW-DF2 and 2% in HSE06. Against four of tungsten's fluorides, which also lack spin–orbit coupling, r²SCAN+rVV10 overbound by a mean 7% (0.9 eV). Removal energies haven't been checked against measurements, and aren't etch rates. They can jump by several eV between coverages, with how well the hole heals. Of about 1,600 whose remaining atoms another calculation also reached, a fifth were over 10% lower with the rest in its lowest known form. RPBE's removal energies can be far below the others'. In one test each on Si, TiN and HfO₂, relaxing the slabs in RPBE at its own volume raised them by 1, 5 and 19% (up to 0.65 eV), which closed under a fifth of that difference. A second search, twice as hard and from another seed, ended over 0.05 eV a cell above or below the first in 3 of 78 plain overlayers, and in 33 of 76 rebuilt layers. Those 33 differed by a median 3% of the mean reaction energy (0.04 eV), and four by over 10%. On the same structures and one k-point, VASP differed from our DFT code by a mean 0.7% in both 173 reaction energies (0.01 eV) and 100 removal energies (0.03 eV). Lower structures can still have been missed. A rebuilt layer's shift of levels depends on the structure that its search ended in, which all the methods share. In 76 such layers a second search moved it by a mean 22% (0.24 eV) in r²SCAN+rVV10, and by up to 2 eV, with a change of sign. It moved 78 plain overlayers' shifts by a mean 4%, and seven of those by 0.05 to 0.5 eV.", "lowest_structure_in_r²SCAN+rVV10": "Back bonds broken in the cell, besides those of the atoms that were exchanged: 3. Added atoms that lie beneath a neighbour: 0. Atoms other than H, N, O, S and halogens that lie over 1.2 Å from the starting places that they best match: 1 Al (up to 4.6 Å; 1 lifted by over 1.5 Å, and at most 3.9). New bonds to the starting surface's terminal groups aren't counted, though those can take part. The starting surface had 2 NH₃ more.", "reaction_energies_eV (negative is downhill)": [{"reaction": "NH₂(surface) + HBr(g) → Br(surface) + NH₃(g)", "mean_from_the_starting_surface": {"r²SCAN+rVV10": -0.41, "RPBE": -0.49, "rev-vdW-DF2": -0.4, "HSE06": -0.43}, "methods_on_its_sign": "they agree", "mean_from_6_to_9_in_the_cell": {"r²SCAN+rVV10": 0.17, "RPBE": -0.16, "rev-vdW-DF2": 0.1, "HSE06": 0.13}}, {"reaction": "NH₂(surface) + 1/2 Br₂(g) → Br(surface) + 1/2 N₂(g) + H₂(g)", "mean_from_the_starting_surface": {"r²SCAN+rVV10": 0.06, "RPBE": -0.16, "rev-vdW-DF2": 0.0, "HSE06": 0.14}, "methods_on_its_sign": "they disagree"}], "taking_off_an_atom": {"about": "The energy to take one atom of the surface into the gas, alone or with ligands from within 5 Å. PET-MAD-S ranked up to 12 unlike atoms that have enough within that reach, mostly with only their own and the nearest others, and DFT relaxed what the easiest of those left behind. That had no further search, so each value is an upper bound on its reaction's energy in this cell. A lone atom was taken from a modified site. Bonds and moves are net changes, since a like atom can drop into the hole. Only these products were tried.", "from_this_surface": [{"leaves_as": "AlBr₃(g)", "its_unpaired_electrons_in_r²SCAN+rVV10": 0, "energy_eV": {"r²SCAN+rVV10": 1.36, "RPBE": -0.03, "rev-vdW-DF2": 1.15, "HSE06": 0.65}, "methods_on_the_sign": "too near zero to tell", "bonds_cut": {"Al–N": 1}, "net_bonds_gained_by_the_rest": {"Al–N": 1}, "its_ligands": "It had 3 of its 3 ligands already.", "atoms_tried": 8, "largest_move_of_the_rest_Å": 2.33, "with_the_rest_in_its_lowest_known_form": {"about": "Another calculation reached a lower structure of the remaining atoms, by taking AlBr₃ off the surface with NH₂ replaced by Br (9 in the cell), in another structure of that surface. Getting there from this one may take several hops, which weren't calculated.", "energy_eV": {"r²SCAN+rVV10": 0.99, "RPBE": -0.33, "rev-vdW-DF2": 0.82, "HSE06": 0.28}}}]}, "the_modified_layer": {"about": "All in r²SCAN+rVV10, as means over each group. For the surface's own atoms, two numbers are the values before and after the modification. Bonds are judged by distance. A back bond joins two of the starting surface's atoms, other than H and terminal groups, and counts as broken once it's 25% longer or another atom has gone into it. ICOHP (more negative for a stronger covalent bond, and not a bond energy) and the bond order ICOBI come from our DFT code's own, still provisional projection, and compare only between bonds of the same elements. Bader's charges are left out where their basins are in doubt. Löwdin's depend on the projection, and show only trends.", "added_atoms": [{"atoms": "8 Br, bonded to 1 Al", "height_over_those_Å": 1.68, "Bader_charge_e": -0.79, "Löwdin_charge_e": -0.24, "Br–Al": {"length_Å": 2.338, "range_Å": [2.27, 2.41], "ICOHP_eV": -5.89, "ICOBI": 0.77}}, {"atoms": "1 Br, bonded to 2 Al", "height_over_those_Å": 2.03, "Bader_charge_e": -0.81, "Löwdin_charge_e": -0.04, "Br–Al": {"length_Å": 2.513, "range_Å": [2.47, 2.56], "ICOHP_eV": -3.88, "ICOBI": 0.53}}], "lowest_and_highest_added_atom_over_the_starting_top_Å": [-0.44, 2.65], "mean_distance_to_the_nearest_like_added_atom_Å": {"Br": 3.52}, "the_surface's_atoms": [{"atoms": "7 Al, bonded to 1 Br of the added atoms", "rise_Å": -0.03, "Bader_charge_e": [2.5, 2.47], "change_of_Löwdin_charge_e": -0.11, "back_bonds_an_atom": {"before": 3.0, "kept": 3.0}, "kept_back_bonds": {"to": "N", "length_Å": [1.894, 1.882], "ICOHP_eV": [-5.61, -5.59], "ICOBI": [0.607, 0.62]}}, {"atoms": "1 lifted Al, bonded to 3 Br of the added atoms", "rise_Å": 3.91, "Bader_charge_e": [2.5, 2.41], "change_of_Löwdin_charge_e": -0.33, "back_bonds_an_atom": {"before": 3.0, "kept": 0.0, "broken": 3.0}}], "broken_back_bonds_in_the_cell": 3}, "levels_eV": {"about": "The edges are the highest filled and lowest empty levels on the mesh, from the vacuum over the top face. The whole slab's are often states of its untreated back, so the upper half's take only levels with a third or more of their weight above about the starting slab's middle, and can jump by 1 eV or more as a level crosses that share. They are a thin slab's, which may be surface states, and aren't the bulk's ionisation energy or electron affinity.", "edges": {"r²SCAN+rVV10": {"before": {"whole_slab": [-5.17, -2.33], "upper_half": [-5.17, -0.79]}, "after": {"whole_slab": [-7.51, -5.51], "upper_half": [-7.51, -3.81]}}, "HSE06": {"before": {"whole_slab": [-5.81, -2.39], "upper_half": [-5.81, -0.76]}, "after": {"whole_slab": [-8.03, -5.62], "upper_half": [-8.03, -3.71]}}}, "rise_of_the_vacuum_level_over_the_held_atoms'_potential": {"r²SCAN+rVV10": 3.19, "RPBE": 3.06, "rev-vdW-DF2": 3.02, "HSE06": 3.23}}, "other_structures": {"others_that_r²SCAN+rVV10_relaxed_to_within_0.01_to_0.2_eV_a_cell": 2, "some_with_other_sites_or_bonds (which needn't be the next lowest)": [{"r²SCAN+rVV10_energy_above_this_one_eV_a_cell": 0.08, "added_atoms": "7 Br bonded to 1 Al; 1 Br bonded to 2 Al; 1 Br bonded to 2 Al, with at least one of those over 0.6 Å above it. Broken bonds of the surface's own: 3."}, {"r²SCAN+rVV10_energy_above_this_one_eV_a_cell": 1.88, "added_atoms": "9 Br bonded to 1 Al. Broken bonds of the surface's own: 0."}]}, "structure": {"about": "Relaxed in r²SCAN+rVV10, in Cartesian Å, and without its 81 deepest atoms.", "cell": [[10.752, 0.0, 0.0], [-5.376, 9.311, 0.0], [0.0, 0.0, 31.0]], "added": ["Br -0.23 0.71 16.16", "Br -0.47 4.38 15.55", "Br 7.16 2.29 15.53", "Br 4.27 5.09 13.36", "Br -1.53 8.15 13.30", "Br 1.75 2.60 13.30", "Br 2.08 8.44 13.26", "Br 5.67 8.60 13.08", "Br 7.78 5.05 13.07"], "others": ["Al -1.32 2.33 15.00", "H 4.04 1.71 13.58", "H 5.54 1.11 13.37", "H 8.80 0.96 13.28", "H 0.02 6.28 13.25", "H 5.27 2.70 13.24", "H 0.80 4.89 13.11", "N 9.22 1.88 13.05", "N 4.87 1.79 13.00", "H 8.39 2.46 12.91", "N 0.40 5.64 12.55", "Al -0.90 1.57 11.22", "Al -0.76 4.82 11.17", "Al 1.64 6.18 11.14", "Al 4.37 4.73 11.07", "Al 4.56 1.58 11.07", "Al -3.66 9.24 11.05", "Al 4.52 7.79 11.05", "Al -3.52 6.10 11.03", "Al -0.96 7.83 11.03", "Al 1.80 9.26 11.00", "Al 1.80 3.02 10.99", "H 8.20 3.15 10.86", "H 6.46 3.80 10.74", "N 3.49 6.29 10.52", "N -1.60 3.20 10.51", "N 8.99 0.03 10.48", "N 3.61 3.11 10.48", "N 3.51 0.07 10.48", "N 0.85 1.49 10.47", "N 6.27 1.43 10.47", "N 0.83 7.73 10.44", "N -1.76 6.24 10.41", "N 6.31 7.64 10.40", "N 6.14 4.71 10.40", "N 0.97 4.57 10.37"]}, "beyond_DFT": {"method": "The RPA is exact exchange and the random-phase approximation's correlation on PBEsol's orbitals, in our DFT code, as single points without spin on the r²SCAN+rVV10 structures, and rSE adds renormalised single excitations. The slabs have one shifted k-point, or 2×2 where that needed a large correction, and 10 Å or more of vacuum, and the response a cutoff of 200 eV, with our DFT code's own corrections for the mesh and that cutoff. A 2×2 mesh moved three such energies by at most 2%, and six with large corrections by 1 to 22% (about 0.02 eV at most). 400 eV moved three on Si(100) by about 1%. These values haven't been checked against measurements.", "k_mesh": "1×1", "reaction": "NH₂(surface) + HBr(g) → Br(surface) + NH₃(g)", "mean_from_the_starting_surface_eV": {"RPA": -0.43, "RPA+rSE": -0.41}}, "run_times": ["r²SCAN+rVV10 relaxation of the starting surface in our DFT code, with other functionals' single points (144 atoms): 1,039 s on 16 vCPUs (Intel Xeon).", "r²SCAN+rVV10 relaxations of a gas in our DFT code, with other functionals' single points, 6 runs (2 to 4 atoms): 29 to 321 s each on 8 vCPUs (AMD EPYC).", "r²SCAN+rVV10 relaxations with the treatment undone, in our DFT code (144 atoms): 505 s on 16 vCPUs (AMD EPYC 9755).", "HSE06 single points in our DFT code, from r²SCAN+rVV10's states (144 atoms): 499 s on 32 vCPUs (Intel Xeon).", "basin hopping on the learned potentials PET-MAD-XS and PET-MAD-S (1.6), 4 runs (126 atoms): 3,169 to 7,872 s each on 16 vCPUs (AMD EPYC, Intel Xeon).", "random changes to structures, with no calculation, 2 runs: 9 to 11 s each on 4 vCPUs (AMD EPYC).", "relaxations with a learned potential, and not DFT, 6 runs (126 atoms): 1 to 34 s each on one shared H100.", "r²SCAN+rVV10 relaxations of a coverage's candidates in our DFT code, with other functionals' single points, 2 runs (126 atoms): 889 to 2,023 s each on 16 vCPUs (Intel Xeon, Intel Xeon Platinum 8488C).", "r²SCAN+rVV10 relaxations of the surfaces that products leave behind, in our DFT code, with other functionals' single points (122 atoms): 713 s on 16 vCPUs (Intel Xeon 6975P-C).", "HSE06 single points in our DFT code, from r²SCAN+rVV10's states (126 atoms): 45 s on one H100.", "the RPA on PBEsol's orbitals, in our DFT code, 2 runs (126 to 144 atoms): 48 to 55 s each on one H100.", "the RPA on PBEsol's orbitals, in our DFT code, 2 runs (2 to 4 atoms): 11 to 13 s each on one H200."]}